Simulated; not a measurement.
{"formula": "Ag2SiS3", "space_group": "Cmc2_1", "property": "refractive index and optical absorption", "method": {"name": "r²SCAN by independent particles, moved to HSE06's gap, without excitons, local fields, phonons or spin–orbit coupling", "program": "dft", "known_error": "In our tests on 54 crystals with direct gaps over 1.2 eV, it missed the refractive index measured below the gap by 3% on average, while Abbe numbers were about a quarter too high, and absorption near the edge was often only half the measured."}, "notes": ["The onsets share the error of HSE06's gap. In our tests on 80 compounds of Cu or Ag, HSE06 missed the measured gap by 0.35 eV on average, and was usually too narrow.", "The remaining notes are on the crystal's structure and ground state.", "r²SCAN puts Cu's and Ag's filled d levels too high, so such a compound's gap is typically 0.6 to 1.1 eV too narrow, and can close."], "caution": "Some of these results are doubtful; see the notes after them.", "values": {"refractive_index_at_long_wavelengths": 2.44, "electronic_permittivity": 5.94, "refractive_index_at_589_nm": 2.59, "refractive_index_at_589_nm_by_polarisation": {"along a": 2.57, "along b": 2.58, "along c": 2.61}, "birefringence_at_long_wavelengths": 0.03, "birefringence_at_589_nm": 0.049, "abbe_number": null, "onset_of_direct_absorption_at_1_per_μm_eV": 2.85, "onset_above_band_gap_eV": 0.49, "onset_of_direct_absorption_at_10_per_μm_eV": 3.42, "direct_absorption_at_589_nm_per_μm": 0, "efficiency_of_an_ideal_solar_cell_0.5_μm_thick_by_direct_absorption_percent": 5.0}, "structure": {"cell": {"a": 11.546, "b": 7.055, "c": 6.28}, "sites": [["Ag", "8b", 0.1482, 0.1353, 0], ["Si", "4a", 0, 0.3463, 0.472], ["S", "4a", 0, 0.3707, 0.8288], ["S", "8b", 0.1537, 0.2077, 0.3953]], "relaxed_in": "r²SCAN", "starting_structure": "a calculated one from the Open Quantum Materials Database"}, "ground_state": {"method": "r²SCAN", "program": "dft", "energy_above_hull_meV_per_atom": 12, "magnetic_order": "none"}, "notes_on_the_results": {"notes": ["Every transition is moved up by 0.67 eV, which makes the least direct gap 2.81 eV, as in HSE06. The band gap in HSE06 is 2.36 eV, and without phonons nothing is absorbed between the two.", "The transition across r²SCAN's least direct gap, at Γ, is allowed: its Kane energy 2|p|²/m is 4.32 eV, as a mean over polarisations (0.00 along a, 5.1 along b and 7.8 along c). That is summed over the 3 transitions within about 0.03 eV of the lowest.", "Some polarisation reaches 1 per μm at 2.82 eV, and at 3.05 eV all of them do, a spread of 0.23 eV. By axis, it is first reached at 3.05 eV along a, 2.86 eV along b and 2.82 eV along c.", "Up to 10 eV, the mean ε₂, smoothed, has peaks of 7.3 at 5.0 eV, 7.6 at 6.3 eV, 7.1 at 7.2 eV and 7.8 at 8.6 eV.", "The mean index rises by 0.1408 from 656 to 486 nm, for an Abbe number of 11.3, which doesn't count, since with phonons the crystal would absorb some of that light across its indirect gap.", "Sunlight (AM1.5G) offers 8.1 mA/cm² above the band gap of 2.36 eV, of which a film 500 nm thick on a mirror, with no reflection at its front, absorbs 2.7 by direct transitions. With only the radiative loss of a perfect absorber with that gap, a film's efficiency would be 5.0%. With so indirect a gap a real film also absorbs with a phonon's help, as silicon does, and could be far more efficient.", "The remaining notes are on the crystal's structure and ground state.", "Another structure of this formula, one from the Materials Project in space group P2_1/c, lies 9 meV per atom below the crystal."]}, "run_times": {"this_property": ["HSE06 single point with band energies (12 atoms, 36 k-points, bands at 4 k-points): 33 s on 16 vCPUs (AMD EPYC).", "r²SCAN single point with independent-particle optics, 2 runs (12 atoms, 72 k-points): 15 s (1 k-point for the optics, 21 empty bands) and 4.2 min (49 empty bands) on 4 vCPUs (AMD EPYC).", "Together these used 27 vCPU-minutes."]}}